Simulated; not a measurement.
{"formula": "BaSr2IrO5", "space_group": "Immm", "property": "Bader charges", "method": {"name": "r²SCAN, with Bader's analysis of the density", "program": "our DFT code", "known_error": "In our tests on over 100 crystals, our DFT code's and VASP's mean charges of an element differed by 0.01 e in the median, and by about 0.3 e at most, in perchlorates, where our DFT code's match a calculation with all the electrons."}, "notes": ["Sites are numbered by element in the order of the structure's list, and are given only where an element's atoms differ by 0.05 e or more.", "A Bader charge is not an oxidation state: in a salt it's usually smaller, and in an alloy it also counts how the atoms share the space.", "Our own script averages the atoms' charges, and gives any maximum of the density on a bond between two like atoms of a non-metal or metalloid to those atoms.", "The values leave out spin–orbit coupling.", "The remaining notes are on the crystal's structure and ground state.", "The ground state's band edges weren't searched for again with spin–orbit coupling, so its gap with that may be too wide. The ground state's two gaps alone don't show whether spin–orbit coupling has inverted the bands.", "The magnetic orders were compared without spin–orbit coupling, which is strong on Ir, and can change which is lowest.", "r²SCAN can choose the wrong magnetic order, or give one to a crystal that really has none."], "caution": "The crystal's structure or ground state is in some doubt; see the notes after the results.", "values": {"mean_charges_e": {"Ba": 1.56, "Sr": 1.55, "Ir": 1.69, "O": -1.27}, "charges_of_unlike_sites_e": {"O1": -1.11, "O2": -1.31}, "mean_basin_volumes_Å3": {"Ba": 23.8, "Sr": 16.5, "Ir": 11.9, "O": 13.6}}, "structure": {"cell": {"a": 3.839, "b": 6.001, "c": 11.876}, "sites": [["Ba", "2a", 0, 0, 0], ["Sr", "4j", 0.5, 0, 0.2857], ["Ir", "2c", 0.5, 0.5, 0], ["O", "2d", 0.5, 0, 0.5], ["O", "8l", 0, 0.2355, 0.3722]], "relaxed_in": "r²SCAN", "starting_structure": "a calculated one, made by putting other elements into a structure from the Materials Project or the Crystallography Open Database and relaxing it with the learned potential PET-OMat"}, "ground_state": {"method": "r²SCAN", "program": "our DFT code", "energy_above_hull_meV_per_atom": 6, "magnetic_order": "antiferromagnetic"}, "notes_on_the_results": {"notes": ["The remaining notes are on the crystal's structure and ground state.", "In its magnetic order, a distortion shifts atoms by up to 0.01 Å, which is averaged out in the structure that is given.", "Without a U, the gap in r²SCAN of a compound with moments on an open d shell can be several times too narrow."]}, "run_times": {"this_property": ["Our DFT code, r²SCAN single point with Bader charges (36 atoms, 80 k-points, spin-polarised): 74 s on 16 vCPUs (AMD EPYC)."]}}